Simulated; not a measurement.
{"material": "amorphous SiO₂/largely crystalline HfO₂ with an oxide layer of 50% In and 50% Mo", "family": "dipole layers between amorphous silica and largely crystalline hafnia", "design": {"dopant": "Mo", "codopant": "In", "share": 50}, "added_cations_1e14_per_cm2": {"In": 3.63, "Mo": 3.63}, "method": "Learned potentials made this structure. NEP89 quenched the two films, and PET-MAD relaxed them, and then, with every mass set to 25 u, melted the middle of the stack at 5000 K, held it at 3200 K for 4.5 ps, cooled it to 1400 K in 9 ps and then to 100 K, and relaxed it. r²SCAN at 500 eV (PAW, Γ point, dipole correction) then relaxed it for up to 12 steps, towards 0.12 eV/Å. Atoms tagged 0 stayed where the potentials put them, and those tagged 2 moved as one body. The undoped stacks' and crystalline oxides' values were calculated beforehand in the DFT code, with the same PAW files. A threshold shift is the vacuum step of a blank, which is the same stack with a layer of HfO₂, less this stack's.", "check_against_measurements": "This method missed its check: for six elements, differences between mean shifts were 0.32 V off, where 0.25 was allowed and predicting no change gives 0.44. That supports a large change's direction, and not its size. The other quantities are unchecked. No measured shift was compared for In. No measured shift was compared for Mo.", "limits": "There is no silicon channel, gate metal or fixed charge, and the layer was put at the interface by hand. The potentials have no explicit long-range electrostatics. PET-MAD's energies favour large dipoles more than r²SCAN's do, so it probably exaggerates differences between layers. The slab's free faces can set its gap. The melt's height is fixed by an assumed volume for each oxide, which the added thickness mostly repeats.", "note": "This is one small glass. Its step scatters from glass to glass by 0.6 to 1.2 V, depending on the layer, so only the mean of many is a prediction. A state's shares are as the DFT code divides it among the atoms, and another division would give other shares.", "zero_of_the_shifts": "The blank only adds HfO₂ to HfO₂, which should shift nothing, yet its vacuum step lies 0.26 ± 0.05 V from that of the stack with no layer, for an unknown cause. So the zero of these shifts is unsure by about that much, and those from the blank were mostly more negative than the measured ones. This layer's mean shift is negative from the blank and positive from the stack with no layer, so the calculation doesn't show which way it moves a threshold.", "threshold_shift_of_all_cells_V": {"mean": -0.236, "standard_error": 0.079, "cells": 126, "mean_from_the_stack_with_no_layer": 0.022}, "r2SCAN": {"vacuum_step_hafnia_less_silica_eV": -1.912, "slab_gap_eV": 2.269, "highest_filled_state_shares": {"O": 0.96, "Si": 0.0, "Hf": 0.02, "In": 0.01, "Mo": 0.0}, "lowest_empty_state_shares": {"O": 0.37, "Si": 0.0, "Hf": 0.04, "In": 0.01, "Mo": 0.58}, "threshold_shift_V": 0.252, "largest_force_left_eV_per_angstrom": 0.191, "dopants": {"In": {"effective_coordination_number": 4.69, "oxygen_bond_angstrom": 2.121, "share_of_its_oxygens_on_Si": 0.26, "share_of_its_oxygens_on_Hf": 0.74}, "Mo": {"effective_coordination_number": 4.43, "oxygen_bond_angstrom": 1.827, "share_of_its_oxygens_on_Si": 0.24, "share_of_its_oxygens_on_Hf": 0.67}}, "Si_O_Si_bridges": 44, "oxygens_on_one_Si": 9, "O_O_bonds": 0}, "structure_from_the_learned_potentials": {"cell_angstrom": [10.5, 10.5, 30.0], "elements": "O O O O O O Si O O O O Si O Si O O O O O O Si Si O O O Si O O Si Si O O Si O O O Si Si O O O Si O Si O Si O O O O O Si Si Si O O Si Si O Si O Si O Si O O O Si O O O Si O Hf Hf O O Hf O Hf Hf O O Hf O O Hf O O O O O Hf Hf Hf O O O O O O Hf O Hf O O O Hf O Hf O Hf Hf Hf O O Hf O O O O O O Hf O O O O O O O O Hf O O O Hf Hf O O Hf Hf O O In O O O Mo O O O O O O Mo O O Mo O O In O Mo In O O O In O", "tags": "01110010100100101010101110010100001011001011010001100111001001001101110112221122112222222111111122212222122211122111112121111222112112212122211111111111111111111111111111", "positions_angstrom": [[5.513, 0.102, 5.601], [9.741, 0.734, 9.972], [8.839, 6.714, 12.44], [6.791, 8.786, 13.93], [1.048, 9.253, 6.364], [4.401, 6.578, 8.489], [4.352, 3.3, 9.727], [0.268, 1.223, 5.56], [5.26, 2.359, 13.428], [9.171, 1.807, 7.546], [7.974, 6.078, 5.432], [4.666, 1.391, 12.251], [6.774, 4.021, 6.41], [9.333, 6.546, 8.173], [8.243, 0.343, 12.091], [2.059, 8.61, 8.678], [9.888, 8.955, 11.256], [5.366, 3.629, 8.492], [9.218, 6.829, 9.794], [2.837, 3.448, 9.051], [5.012, 7.719, 9.454], [8.251, 4.642, 6.21], [4.587, 4.426, 10.818], [7.4, 8.522, 11.198], [3.165, 0.92, 12.738], [6.03, 10.327, 8.615], [4.247, 4.987, 6.447], [6.575, 0.188, 10.059], [10.263, 1.562, 8.698], [2.389, 8.812, 10.221], [8.074, 7.434, 7.619], [4.642, 2.486, 6.193], [9.298, 1.867, 5.926], [9.106, 3.44, 5.488], [0.38, 0.627, 12.425], [2.879, 0.58, 6.1], [6.932, 10.07, 11.53], [1.845, 6.19, 11.708], [4.71, 0.629, 8.074], [7.489, 8.835, 5.505], [1.6, 6.619, 16.346], [4.408, 0.924, 6.484], [1.631, 7.646, 11.046], [1.842, 0.958, 11.798], [7.22, 0.104, 7.561], [4.871, 5.743, 11.658], [5.75, 8.758, 8.378], [9.016, 5.047, 7.6], [2.831, 7.26, 6.544], [1.772, 2.47, 11.244], [2.022, 10.308, 10.668], [1.318, 0.357, 6.48], [1.547, 7.996, 7.271], [1.534, 3.521, 10.038], [3.387, 6.197, 12.149], [1.422, 5.019, 10.653], [7.268, 7.373, 6.185], [4.265, 6.544, 6.867], [5.575, 0.02, 12.328], [5.257, 3.793, 6.879], [1.049, 0.831, 8.017], [2.466, 7.956, 16.165], [5.643, 7.14, 6.225], [7.098, 10.354, 5.95], [4.574, 1.973, 10.711], [3.997, 8.667, 10.302], [0.276, 7.023, 7.553], [9.707, 0.059, 11.452], [5.626, 6.805, 10.653], [0.233, 3.046, 9.22], [8.124, 0.929, 5.288], [8.854, 7.71, 11.135], [9.848, 0.752, 18.372], [0.442, 1.946, 24.281], [0.443, 7.201, 24.28], [5.695, 3.1, 24.703], [7.473, 1.522, 17.071], [2.86, 2.215, 18.456], [9.196, 8.351, 24.704], [9.193, 9.786, 23.176], [0.304, 0.403, 20.206], [0.671, 5.681, 19.268], [2.188, 8.349, 24.706], [7.442, 7.203, 24.285], [7.442, 0.697, 22.695], [3.942, 0.697, 22.693], [2.193, 4.536, 23.183], [5.693, 8.351, 24.712], [9.193, 5.909, 24.653], [5.695, 5.051, 21.013], [5.729, 10.194, 21.168], [2.09, 4.598, 21.115], [5.848, 0.595, 17.662], [0.604, 5.186, 17.293], [7.571, 0.224, 20.598], [8.928, 7.101, 20.358], [7.446, 3.423, 22.888], [3.943, 5.948, 22.698], [0.446, 5.94, 22.7], [6.979, 6.867, 18.685], [0.444, 3.414, 22.891], [3.942, 7.199, 24.284], [5.69, 0.659, 24.65], [2.192, 9.784, 23.175], [0.339, 8.737, 19.237], [0.442, 8.664, 22.881], [2.195, 5.907, 24.654], [5.694, 4.54, 23.179], [5.972, 6.664, 16.385], [2.896, 9.172, 19.378], [9.075, 1.79, 20.406], [5.692, 9.788, 23.18], [9.196, 4.538, 23.182], [7.565, 5.577, 20.362], [2.672, 7.29, 20.423], [9.128, 4.492, 21.042], [8.359, 2.422, 18.56], [4.119, 0.366, 19.069], [2.191, 3.096, 24.711], [3.924, 3.163, 19.889], [3.943, 3.422, 22.894], [0.023, 4.591, 15.313], [7.444, 4.336, 18.626], [3.751, 5.484, 20.475], [1.376, 2.14, 20.056], [9.192, 0.656, 24.648], [3.944, 8.671, 22.895], [0.442, 0.69, 22.696], [3.569, 3.44, 15.183], [9.295, 9.799, 21.113], [7.442, 5.95, 22.7], [1.762, 0.251, 18.289], [8.903, 8.137, 18.561], [9.193, 3.099, 24.708], [5.691, 5.909, 24.653], [4.566, 2.211, 17.251], [7.443, 1.953, 24.278], [0.353, 3.868, 20.161], [7.442, 8.671, 22.894], [2.191, 0.654, 24.647], [3.942, 1.949, 24.279], [7.438, 5.445, 16.842], [2.037, 9.969, 21.003], [9.975, 3.61, 18.312], [7.024, 6.869, 13.596], [3.516, 8.056, 14.961], [2.004, 3.791, 17.73], [0.876, 6.007, 13.019], [5.056, 2.68, 15.319], [5.28, 0.724, 15.545], [7.56, 9.6, 18.923], [9.184, 6.356, 17.382], [1.519, 9.276, 16.116], [6.306, 3.866, 15.819], [5.791, 5.476, 12.923], [5.233, 7.443, 18.035], [6.552, 1.643, 19.492], [0.081, 1.087, 15.771], [9.85, 5.247, 13.81], [4.89, 8.306, 19.545], [9.485, 3.899, 12.902], [0.56, 7.192, 20.785], [9.403, 9.166, 16.806], [0.229, 10.378, 16.921], [5.144, 9.257, 14.918], [3.269, 8.119, 17.611], [4.367, 5.914, 18.534], [5.575, 9.103, 17.081], [4.661, 1.482, 20.811], [8.262, 5.702, 14.849]]}, "structure_after_r2SCAN": {"cell_angstrom": [10.5, 10.5, 30.0], "elements": "O O O O O O Si O O O O Si O Si O O O O O O Si Si O O O Si O O Si Si O O Si O O O Si Si O O O Si O Si O Si O O O O O Si Si Si O O Si Si O Si O Si O Si O O O Si O O O Si O Hf Hf O O Hf O Hf Hf O O Hf O O Hf O O O O O Hf Hf Hf O O O O O O Hf O Hf O O O Hf O Hf O Hf Hf Hf O O Hf O O O O O O Hf O O O O O O O O Hf O O O Hf Hf O O Hf Hf O O In O O O Mo O O O O O O Mo O O Mo O O In O Mo In O O O In O", "tags": "01110010100100101010101110010100001011001011010001100111001001001101110112221122112222222111111122212222122211122111112121111222112112212122211111111111111111111111111111", "positions_angstrom": [[5.513, 0.102, 5.601], [9.731, 0.765, 9.973], [8.87, 6.792, 12.327], [6.703, 8.973, 13.173], [1.048, 9.253, 6.364], [4.401, 6.578, 8.489], [4.336, 3.339, 9.686], [0.268, 1.223, 5.56], [5.255, 2.728, 13.121], [9.171, 1.807, 7.546], [7.974, 6.078, 5.432], [4.619, 1.604, 12.14], [6.774, 4.021, 6.41], [9.333, 6.546, 8.173], [8.226, 0.306, 12.075], [2.059, 8.61, 8.678], [9.964, 8.991, 11.219], [5.366, 3.629, 8.492], [9.324, 6.792, 9.771], [2.837, 3.448, 9.051], [5.028, 7.73, 9.441], [8.251, 4.642, 6.21], [4.616, 4.427, 10.802], [7.5, 8.522, 10.913], [3.154, 1.116, 12.74], [6.03, 10.327, 8.615], [4.247, 4.987, 6.447], [6.463, 0.093, 10.129], [10.263, 1.562, 8.698], [2.432, 8.89, 10.197], [8.074, 7.434, 7.619], [4.642, 2.486, 6.193], [9.298, 1.867, 5.926], [9.106, 3.44, 5.488], [0.379, 0.65, 12.402], [2.879, 0.58, 6.1], [6.893, 9.939, 11.637], [1.885, 6.247, 11.58], [4.71, 0.629, 8.074], [7.489, 8.835, 5.505], [1.759, 7.028, 15.786], [4.408, 0.924, 6.484], [1.677, 7.73, 11.023], [1.828, 1.04, 11.785], [7.22, 0.104, 7.561], [4.88, 5.749, 11.629], [5.75, 8.758, 8.378], [9.016, 5.047, 7.6], [2.831, 7.26, 6.544], [1.71, 2.552, 11.238], [2.098, 10.389, 10.669], [1.318, 0.357, 6.48], [1.547, 7.996, 7.271], [1.514, 3.561, 9.99], [3.394, 6.192, 12.096], [1.435, 5.092, 10.53], [7.268, 7.373, 6.185], [4.265, 6.544, 6.867], [5.513, 0.258, 12.329], [5.257, 3.793, 6.879], [1.049, 0.831, 8.017], [2.621, 8.363, 15.582], [5.643, 7.14, 6.225], [7.098, 10.354, 5.95], [4.502, 1.982, 10.578], [4.029, 8.691, 10.298], [0.276, 7.023, 7.553], [9.689, 0.078, 11.441], [5.642, 6.821, 10.652], [0.227, 3.064, 9.176], [8.124, 0.929, 5.288], [8.928, 7.766, 11.007], [10.072, 1.218, 17.844], [0.642, 2.47, 23.755], [0.643, 7.725, 23.753], [5.895, 3.624, 24.176], [7.687, 1.94, 16.574], [3.043, 2.686, 17.949], [9.396, 8.875, 24.178], [9.394, 10.31, 22.649], [0.503, 0.849, 19.666], [0.849, 6.134, 18.791], [2.388, 8.873, 24.179], [7.642, 7.727, 23.758], [7.642, 1.221, 22.168], [4.142, 1.221, 22.166], [2.393, 5.06, 22.656], [5.893, 8.875, 24.185], [9.393, 6.433, 24.126], [5.884, 5.569, 20.488], [5.924, 10.649, 20.642], [2.294, 5.084, 20.596], [6.088, 0.987, 17.158], [0.786, 5.631, 16.819], [7.759, 0.676, 20.08], [9.115, 7.619, 19.83], [7.646, 3.947, 22.361], [4.143, 6.472, 22.171], [0.646, 6.464, 22.173], [7.151, 7.311, 18.132], [0.644, 3.938, 22.364], [4.142, 7.723, 23.757], [5.89, 1.183, 24.123], [2.392, 10.308, 22.648], [0.525, 9.219, 18.69], [0.643, 9.188, 22.355], [2.396, 6.431, 24.127], [5.894, 5.064, 22.652], [6.166, 7.093, 15.829], [3.11, 9.627, 18.836], [9.298, 2.254, 19.9], [5.892, 10.312, 22.654], [9.396, 5.062, 22.655], [7.766, 6.088, 19.871], [2.883, 7.751, 19.837], [9.334, 5.01, 20.543], [8.588, 2.852, 18.057], [4.335, 0.803, 18.558], [2.391, 3.62, 24.184], [4.116, 3.647, 19.377], [4.143, 3.946, 22.367], [0.034, 4.748, 15.081], [7.666, 4.761, 18.242], [3.96, 5.924, 19.899], [1.576, 2.586, 19.526], [9.392, 1.18, 24.122], [4.144, 9.195, 22.368], [0.642, 1.214, 22.17], [3.746, 4.052, 14.868], [9.49, 10.273, 20.585], [7.642, 6.474, 22.174], [1.989, 0.687, 17.713], [9.062, 8.599, 18.01], [9.393, 3.623, 24.181], [5.891, 6.433, 24.126], [4.787, 2.688, 16.838], [7.643, 2.477, 23.751], [0.552, 4.321, 19.695], [7.642, 9.195, 22.367], [2.391, 1.178, 24.12], [4.142, 2.473, 23.752], [7.597, 5.863, 16.508], [2.246, 10.433, 20.457], [10.174, 4.07, 17.857], [7.001, 7.005, 13.393], [3.705, 8.445, 14.411], [2.212, 4.272, 17.268], [0.9, 6.102, 12.873], [5.186, 3.206, 14.975], [5.384, 1.193, 15.163], [7.711, 10.093, 18.369], [9.385, 6.816, 16.929], [1.68, 9.688, 15.528], [6.502, 4.302, 15.492], [5.786, 5.522, 12.917], [5.346, 7.904, 17.397], [6.767, 2.109, 18.998], [0.308, 1.541, 15.248], [9.858, 5.354, 13.542], [5.137, 8.766, 18.928], [9.476, 3.992, 12.661], [0.76, 7.674, 20.235], [9.583, 9.646, 16.282], [0.448, 10.822, 16.383], [5.186, 9.829, 14.304], [3.434, 8.565, 17.034], [4.547, 6.344, 17.955], [5.795, 9.526, 16.439], [4.879, 1.958, 20.27], [8.357, 5.962, 14.593]]}, "run_times": ["melt and quench of 2 cells with the learned potential PET-MAD, 64 runs (170 atoms): 1,964 to 9,350 s each on 4 vCPUs (AMD EPYC, Intel Xeon).", "r²SCAN relaxation, 128 runs (170 atoms): 116 to 1,309 s each on 16 vCPUs (AMD EPYC, Intel Xeon).", "HSE06 single point, 4 runs (170 atoms): 805 to 995 s each on 16 vCPUs (Intel Xeon)."]}